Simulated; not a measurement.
{"formula": "WTe2", "space_group": "P6_3/mmc", "property": "electric field gradients and quadrupole couplings", "method": {"name": "r²SCAN+rVV10", "program": "dft", "known_error": "In our tests on 74 crystals, 83 quadrupole couplings of various elements lay typically 10% from the measured ones, and within 25% four times in five, though small ones can be far off."}, "notes": ["The gradients are for atoms at rest. Vzz is the tensor's principal value of largest size.", "Spin–orbit coupling is left out, which can move the gradients at and beside W and Te. In our tests it moved some heavy elements' by next to nothing, and Bi's in Bi₂Se₃ by over half.", "We haven't compared a gradient at W with measurement, so the known error doesn't cover it.", "The remaining notes are on the crystal's structure and ground state.", "A real form can lie above another if it is made at high pressure or temperature. DFT can also misrank two forms, as r²SCAN puts rutile above anatase, and hcp Co above bcc.", "Without spin–orbit coupling, a narrow gap in r²SCAN+rVV10 of a compound of Sb, Te, Hg or Tl can be too wide as well as too narrow.", "With spin–orbit coupling a gap in r²SCAN+rVV10 is usually too narrow, so it needn't be nearer the real one than the gap without."], "caution": "The crystal's structure or ground state is in some doubt; see the notes after the results.", "values": {"sites": {"W": {"Vzz_1e21_V_per_m2": -19.9, "asymmetry": 0.0}, "Te": {"Vzz_1e21_V_per_m2": -16.8, "asymmetry": 0.0, "Vzz_axis": "along c"}}}, "structure": {"cell": {"a": 3.539, "c": 14.211}, "sites": [["W", "2c", "1/3", "2/3", 0.25], ["Te", "4f", "1/3", "2/3", 0.6234]], "relaxed_in": "r²SCAN+rVV10", "starting_structure": "a calculated one from the Materials Project"}, "ground_state": {"method": "r²SCAN+rVV10", "program": "dft", "energy_above_hull_meV_per_atom": 30, "magnetic_order": "none"}, "notes_on_the_results": {"notes": ["By Löwdin's projections, Te's p orbital along the axis of Vzz holds 1.50 electrons, and the two across it 1.32 each on average. These counts move charge from anions to cations, so they compare only between sites with like neighbours, and to about 0.03 electron. So small an imbalance says little about the gradient.", "The remaining notes are on the crystal's structure and ground state.", "The crystal lies 30 meV per atom above another structure of this formula, one from the Materials Project in space group Pmn2_1."]}, "run_times": {"this_property": ["r²SCAN+rVV10 single point with electric field gradients (6 atoms, 363 k-points): 10 s on 4 vCPUs (AMD EPYC).", "r²SCAN+rVV10 single point (6 atoms, 363 k-points): 12 s on 4 vCPUs (AMD EPYC).", "Together these used 88 vCPU-seconds."]}}